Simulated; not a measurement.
{"formula": "Rh4Cu3", "space_group": "I4/mmm", "property": "relaxed structure and formation energy", "method": {"name": "r²SCAN", "program": "dft", "known_error": "On alloys and other crystals with few anions or none in our tests, it missed measured formation enthalpies by 0.05 eV per atom and volumes by 1.5% on average. Its competing phases and elements may have used any of our builds. Put on one zero, their energies agreed within 0.13 meV per atom in nine of ten, but about one magnetic run in fifty ended in another state."}, "notes": ["A learned potential took the relaxation's first steps, and DFT finished it. No distortion of lower symmetry was looked for, except any that an order of spins or orbitals brings, so the crystal may be unstable against one.", "The hull is built from a list of measured and predicted phases of these elements, in the same method. Most of those were relaxed by a learned potential and then loosely by DFT, which in a few left the potential's cell as it was.", "In our tests the cohesive energies of 22 transition metals missed by 0.4 eV per atom on average, and a compound carries its elements' errors in proportion.", "The states at the Fermi level are averaged over about 0.1 eV.", "A label such as Rh1 counts that element's sites, in the structure's order.", "The formation energy is relative to fcc Rh and fcc Cu.", "Our list of phases has no other structure of this formula, so none was compared."], "caution": "Some of these results are doubtful; see the notes after them.", "values": {"formation_energy_eV_per_atom": 0.051, "energy_above_hull_meV_per_atom": 51, "cohesive_energy_eV_per_atom": 4.73, "band_gap_eV": 0.0, "states_at_fermi_level_per_eV_per_atom": 1.08, "unenhanced_sommerfeld_coefficient_mJ_per_K2_per_mol_of_atoms": 2.54, "density_g_per_cm3": 11.08, "volume_Å3_per_atom": 12.89, "magnetic_order": "ferromagnetic", "kind_of_order_is_decided_in_this_method": false, "dimensions_of_bonding": 3, "is_polar": false, "nearest_neighbours_Å": {"Cu–Cu": 2.48, "Rh–Cu": 2.62, "Rh–Rh": 2.63}, "neighbours": {"Rh1": "4 Cu at 2.62 Å and 8 Rh (4 at 2.63 and 4 at 2.69 Å) [cuboctahedron]", "Rh2": "8 Rh (4 at 2.63 and 4 at 2.69 Å) and 4 Cu at 2.63 Å [cuboctahedron]", "Cu1": "8 Rh at 2.63 Å and 4 Cu at 2.69 Å [cuboctahedron]", "Cu2": "8 Cu (4 at 2.48 and 4 at 2.69 Å) and 4 Rh at 2.62 Å [cuboctahedron]"}, "lowest_mixture_of_other_formulas": [{"formula": "Rh", "share_of_atoms": 0.571}, {"formula": "Cu", "share_of_atoms": 0.429}], "energy_above_that_mixture_meV_per_atom": 51}, "structure": {"cell": {"a": 2.687, "c": 25.002}, "sites": [["Rh", "4e", 0, 0, 0.1458], ["Rh", "4e", 0, 0, 0.4271], ["Cu", "2a", 0, 0, 0], ["Cu", "4e", 0, 0, 0.282]], "relaxed_in": "r²SCAN", "before_relaxation": {"source": "a calculated one from the Alexandria database", "space_group": "I4/mmm", "cell": {"a": 2.722, "c": 25.346}, "sites": [["Rh", "4e", 0, 0, 0.1455], ["Rh", "4e", 0, 0, 0.4271], ["Cu", "2a", 0, 0, 0], ["Cu", "4e", 0, 0, 0.2822]]}}, "notes_on_the_results": {"notes": ["The magnetic order is undecided, since the lowest states are too close to rank with confidence. DFT often gives a metal weak moments that the real one lacks, so this one's may not be real."]}, "run_times": {"relaxation_and_ground_state": ["The learned potential PET-MAD, first guess at the structure, which DFT may not use (7 atoms): 12 s on 4 vCPUs (Intel Xeon).", "r²SCAN single point, 17 runs: from 6 s (7 atoms, 324 k-points, spin-polarised, light settings) to 1.7 min (14 atoms, 162 k-points, spin-polarised, light settings) on 4 vCPUs (AMD EPYC), summing to 6.3 min.", "r²SCAN single point, 8 runs (14 atoms, spin-polarised, light settings): from 13 s (196 k-points) to 25 s (200 k-points) on 16 vCPUs (AMD EPYC), summing to 2.4 min.", "r²SCAN relaxation (7 atoms, 400 k-points, spin-polarised, 5 steps): 11 s on 16 vCPUs (AMD EPYC).", "r²SCAN single point with band energies (7 atoms, 968 k-points, bands at 218 k-points, spin-polarised): 17 s on 16 vCPUs (AMD EPYC).", "Together these used 71 vCPU-minutes."]}}